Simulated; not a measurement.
{"formula": "TaVS4", "space_group": "P2/m", "property": "one free layer's structure and bands, and the energy to peel it off the crystal", "method": {"name": "r²SCAN+rVV10", "program": "dft", "known_error": "Layers with moments or a Hubbard U are all but untested against measurement, and in our tests of r²SCAN+rVV10 on others its exfoliation energies lay within the wide scatter of measurements for three crystals and 35% under the one measurement for a fourth, and of gapless layers only graphene has been compared, whose work function it put 0.3 eV too low."}, "notes": ["The layer's values leave out spin–orbit coupling.", "The free layer keeps the order of spins that it has within the crystal, and no other was tried.", "r²SCAN can give a metal moments that the real one lacks, so the layer's may be false, and so may the bands that it has with them.", "The shortest contact between the crystal's layers is S–S.", "The layer was relaxed with about 14 Å of vacuum between its images, keeping its symmetry, and wasn't tested for distortions or unstable vibrations. Its cell is converged to about 0.3% by its stress, with any steps made between relaxations in fixed cells.", "The space group and the ground state are the bulk crystal's, as are the sizes of the errors in the later notes, though their warnings about the method hold for the layer too.", "The remaining notes are on the crystal's structure and ground state.", "Without a U, r²SCAN+rVV10 can turn an insulating sulfide or selenide with moments into a metal, as r²SCAN did GaV₄S₈ in our tests, though most such metals had no gap in HSE06 either.", "r²SCAN+rVV10 can give a metal moments that are too large, or that the real one lacks, and can choose the wrong order."], "caution": "Some of these results are doubtful; see the notes after them.", "values": {"exfoliation_energy_meV_per_Å2": 20.6, "exfoliation_energy_meV_per_atom": 67, "exfoliation_energy_from_a_better_stacking_meV_per_Å2": 22.9, "layer_band_gap_eV": 0.0, "layer_band_overlap_eV": 0.07, "layer_work_function_eV": 5.82, "layer_magnetic_order": "antiferromagnetic", "layer_thickness_between_outermost_nuclei_Å": 2.95, "layer_strain_when_freed_percent": 0.0, "layer_spacing_in_the_crystal_Å": 5.98, "shortest_contact_between_layers_Å": 3.56}, "structure": {"free_layer": {"layer_group_in_its_standard_setting": "p2/m11", "cell": {"a": 3.364, "b": 11.667, "gamma": 90.0}, "columns": ["element", "x", "y", "height_Å", "moment_within_its_sphere_μB"], "atoms": [["Ta", 0.0, 0.0, 0.0, 0.0], ["Ta", 0.0, 0.5, 0.0, 0.0], ["V", 0.5, 0.25, 0.0, -1.42], ["V", 0.5, 0.75, 0.0, 1.42], ["S", 0.5, 0.4157, -1.474, -0.01], ["S", 0.5, 0.9157, -1.474, 0.01], ["S", 0.0, 0.1693, -1.435, 0.03], ["S", 0.0, 0.6693, -1.435, -0.03], ["S", 0.0, 0.3307, 1.435, 0.03], ["S", 0.0, 0.8307, 1.435, -0.03], ["S", 0.5, 0.0843, 1.474, -0.01], ["S", 0.5, 0.5843, 1.474, 0.01]], "relaxed_in": "r²SCAN+rVV10"}, "bulk_crystal": {"cell": {"a": 5.834, "b": 3.364, "c": 6.311, "beta": 108.61}, "sites": [["Ta", "1a", 0, 0, 0], ["V", "1e", 0.5, 0.5, 0], ["S", "2m", 0.2563, 0, 0.7606], ["S", "2n", 0.2532, 0.5, 0.2467]], "relaxed_in": "r²SCAN+rVV10", "starting_structure": "a calculated one from the Alexandria database"}}, "ground_state": {"method": "r²SCAN+rVV10", "program": "dft", "energy_above_hull_meV_per_atom": 13, "magnetic_order": "antiferromagnetic"}, "notes_on_the_results": {"notes": ["By an estimate from runs of rigid layers, the crystal would gain 2.2 meV/Å² by sliding its layers to another stacking.", "The layer's bands overlap only slightly, and the method makes gaps too narrow, so the real layer may have one.", "The cell given is the layer's magnetic one, with 2 times the area of its chemical cell.", "The remaining notes are on the crystal's structure and ground state.", "Another structure of this formula, one from our own calculations in space group Pmn2_1, lies 8 meV per atom below the crystal."]}, "run_times": {"this_property": ["r²SCAN+rVV10 single point, 11 runs (12 atoms, spin-polarised): from 12 s (85 k-points, cell with vacuum) to 2.2 min (935 k-points) on 16 vCPUs (AMD EPYC), summing to 11 min.", "r²SCAN+rVV10 relaxation in a fixed cell (12 atoms, 85 k-points, spin-polarised, cell with vacuum, 4 steps): 26 s on 16 vCPUs (AMD EPYC).", "r²SCAN+rVV10 single point with band energies, 2 runs (12 atoms, 85 k-points, spin-polarised, cell with vacuum): 33 s (bands at 116 k-points) and 37 s (bands at 60 k-points) on 16 vCPUs (AMD EPYC).", "Together these used 3.3 vCPU-hours."]}}